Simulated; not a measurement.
{"formula": "RhIrPt6", "space_group": "P4/mmm", "property": "magnetic ground state among collinear orders", "method": {"name": "r²SCAN", "program": "dft", "known_error": "On metals with no moment on V to Ni or in an f shell in our tests, it told rightly whether a magnet has a net moment or is an antiferromagnet in 4 of 7, gave moments to 7 of 18 that have no magnetic order, and made weak magnets' moments several times too large. Its competing phases and elements may have used any of our builds. Put on one zero, their energies agreed within 0.13 meV per atom in nine of ten, but about one magnetic run in fifty ended in another state."}, "notes": ["The values leave out spin–orbit coupling."], "structure": {"cell": {"a": 3.91, "c": 7.827}, "sites": [["Rh", "1a", 0, 0, 0], ["Ir", "1b", 0, 0, 0.5], ["Pt", "1c", 0.5, 0.5, 0], ["Pt", "1d", 0.5, 0.5, 0.5], ["Pt", "4i", 0, 0.5, 0.2506]], "relaxed_in": "r²SCAN", "starting_structure": "a calculated one from the Alexandria database"}, "values": {"magnetic_order": "none", "kind_of_order_is_decided_in_this_method": true, "net_moment_μB_per_formula_unit": 0.0}, "ground_state": {"method": "r²SCAN", "program": "dft", "energy_above_hull_meV_per_atom": 51}, "notes_on_the_results": {"notes": ["No lower state came from starting with parallel or opposed spins. The first, coarse run had moments, which died in the relaxation."]}}